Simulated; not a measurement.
{"formula": "V6GaP", "space_group": "Pm-3", "property": "relaxed structure and formation energy", "method": {"name": "r²SCAN", "program": "dft", "known_error": "On magnetic metals in our tests, it missed measured formation enthalpies by 0.08 eV per atom and volumes by 2% on average. Its competing phases and elements may have used any of our builds. Put on one zero, their energies agreed within 0.13 meV per atom in nine of ten, but about one magnetic run in fifty ended in another state."}, "notes": ["A learned potential took the relaxation's first steps, and DFT finished it. No distortion of lower symmetry was looked for, except any that an order of spins or orbitals brings, so the crystal may be unstable against one.", "The hull is built from a list of measured and predicted phases of these elements, in the same method. Most of those were relaxed by a learned potential and then loosely by DFT, which in a few left the potential's cell as it was.", "In our tests the cohesive energies of 22 transition metals missed by 0.4 eV per atom on average, and a compound carries its elements' errors in proportion.", "The states at the Fermi level are averaged over about 0.1 eV.", "Our list of phases has no other structure of this formula, so none was compared."], "caution": "Some of these results are doubtful; see the notes after them.", "values": {"formation_energy_eV_per_atom": -0.462, "energy_above_hull_meV_per_atom": 44, "cohesive_energy_eV_per_atom": 4.74, "band_gap_eV": 0.0, "states_at_fermi_level_per_eV_per_atom": 1.13, "unenhanced_sommerfeld_coefficient_mJ_per_K2_per_mol_of_atoms": 2.65, "density_g_per_cm3": 6.59, "volume_Å3_per_atom": 12.8, "magnetic_order": "ferromagnetic", "kind_of_order_is_decided_in_this_method": false, "net_moment_μB_per_formula_unit": 1.0, "dimensions_of_bonding": 3, "is_polar": false, "nearest_neighbours_Å": {"V–V": 2.26, "V–P": 2.6, "V–Ga": 2.63}, "neighbours": {"V": "10 V (1 at 2.26, 1 at 2.42 and 8 at 2.87 Å), 2 P at 2.60 Å and 2 Ga at 2.63 Å", "Ga": "12 V at 2.63 Å [icosahedron]", "P": "12 V at 2.60 Å [distorted PV₁₂ icosahedron]"}, "lowest_mixture_of_other_formulas": [{"formula": "V3Ga", "space_group": "Fm-3m", "share_of_atoms": 0.5, "formation_energy_eV_per_atom": -0.278, "structure_is_from": "our own calculations"}, {"formula": "V3P", "space_group": "P4_2/n", "share_of_atoms": 0.5, "formation_energy_eV_per_atom": -0.735, "structure_is_from": "the Materials Project"}], "energy_above_that_mixture_meV_per_atom": 44}, "structure": {"cell": {"a": 4.679}, "sites": [["V", "6f", 0.2587, 0, 0.5], ["Ga", "1a", 0, 0, 0], ["P", "1b", 0.5, 0.5, 0.5]], "relaxed_in": "r²SCAN", "before_relaxation": {"source": "a calculated one, made by putting other elements into a structure from the Materials Project or the Crystallography Open Database and relaxing it with the learned potential PET-OMat", "space_group": "Pm-3", "cell": {"a": 4.711}, "sites": [["V", "6f", 0.259, 0, 0.5], ["Ga", "1a", 0, 0, 0], ["P", "1b", 0.5, 0.5, 0.5]]}}, "notes_on_the_results": {"notes": ["The formation energy is relative to bcc V, α-Ga and black P (measured enthalpies usually start from red P or else from white P, which lies higher).", "The magnetic order is undecided, since the lowest states are too close to rank with confidence. DFT often gives a metal weak moments that the real one lacks, so this one's may not be real."]}, "run_times": {"relaxation_and_ground_state": ["The learned potential PET-OMat, first guess at the structure, which DFT may not use (8 atoms): 8 s on 4 vCPUs (Intel Xeon).", "r²SCAN single point, 7 runs (8 atoms): from 6 s (432 k-points, light settings) to 43 s (432 k-points, spin-polarised, light settings) on 4 vCPUs (AMD EPYC), summing to 1.8 min.", "r²SCAN single point, 3 runs (16 atoms, spin-polarised, light settings): from 9 s (6×6×6 k-mesh) to 15 s (216 k-points) on 16 vCPUs (AMD EPYC), summing to 34 s.", "r²SCAN relaxation (8 atoms, 432 k-points, spin-polarised, 4 steps): 5 s on 16 vCPUs (AMD EPYC).", "r²SCAN single point with band energies (8 atoms, 864 k-points, bands at 121 k-points, spin-polarised): 13 s on 16 vCPUs (AMD EPYC).", "Together these used 22 vCPU-minutes."]}}